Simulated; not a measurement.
{"kind": "the pinning of a ferroelectric domain wall by a point defect", "material": "AlN", "phase": "wurtzite (P6₃mc), whose non-polar parent has flat hexagonal layers. That phase is assumed, and needn't be the stable one, nor switch in practice", "condition": "on its own relaxed lattice", "wall": "180° wall on (11-20), the armchair inversion boundary", "defect": "Mg in place of Al paired with O in place of N, neutral", "site": "at (0.333, 0.667, 0) and (0.333, 0.667, −0.5) of the non-polar parent's cell", "method": "Plane-wave PAW DFT at 0 K, with no applied field and no zero-point energy, in our DFT code, whose builds are named with the runs below. The main method is r²SCAN+rVV10, on whose forces the structures were relaxed. The periodic cell has 240 sites and two walls, and is 23 Å long. Its vectors are held at the clean cell's, midway through a step. The defect repeats every 9.9 Å along the wall, one to 107 Å², and every energy is for that area. One wall was put at 6 places, 1.6 Å apart. At each, the defect began on its own site, wherever the switching had carried that, and its diffusion wasn't searched. Deep in a domain the defect lies 7.0 Å or more from either wall. Each time DFT relaxed it, the learned potential PET-MAD then relaxed 11 shaken copies, and DFT tried the lowest other forms that it found, and those from the wall's other places, if any. A wall's stated distance leaves out any slide or lean of under a fifth of a step. At its lowest place, the host's moves and any empty site count from a clean cell whose wall lies only about there, which can shift them by 0.1 Å or more. A climbing elastic band joins each place to the next. It began on the clean wall's path, and on another too where PET-MAD found a lower one from other orders of the moving rows. The wall was held flat, so that all the rows of atoms in one plane reverse together, and PET-MAD proposed the band's steps. A wall that moves row by row meets lower barriers. The values in r²SCAN, PBEsol, LDA and HSE06 are single points on the main method's structures, stretched to each one's own lattice, which tend to agree better than separate relaxations would. Our DFT code's energies are on a shifted 2×2×1 k-mesh, at a cutoff of 540 eV (510 in HSE06). Its search for lower electronic states was on for each of those points, which were closed shells, without spin.", "numerical_checks": "For 55 cases in AlN, GaN and ZnO, a cell of 1.5 or 2 times the area, with longer columns, changed 54 bindings by 0.012 eV on average (7% of their mean size, and 0.15 eV at most, though some under 0.04 eV rose by half or more), and one by 0.22 eV, or 46% (GaN's N vacancy with a charge of +3, which took another form in the wider cell). But the barrier through the defect, less the clean wall's, fell in 46 of the 47 that have one, on average by about 100% of its mean size, and in nine enough to change its sign. For three defects in PbTiO₃, at 2.25 times the area, those two changes were 27% and 87%. For six at HfO₂'s Pbca wall, at twice the area, they were 7% and 104%, and for a charged vacancy the second changed sign. At another of HfO₂'s (010) walls three bindings fell by 8 to 38%, most for a charged vacancy that had held the wall partway through a step. So barriers, and such bindings, hold only for the cell that is named. Other walls of fluorites, and the niobates, hadn't been compared so. In 16 cases VASP's bindings on the same structures differed by 4% on average. Three times as many shaken copies changed none of 15 defects in AlN, HfO₂ and PbTiO₃ by over 1 meV, but shakes can miss a lower form altogether. Only fluorites can have had such starts, and the method says if they did. ", "series": ["The 180° wall on (11-20), the armchair inversion boundary, in AlN, on its own relaxed lattice, with a defect at (0.333, 0.667, 0) and (0.333, 0.667, −0.5) of the non-polar parent's cell, in a supercell of 240 sites, changing the defect"], "lab_check": "No measured barrier or binding energy was found, nor any directly measured wall energy, so those are unchecked. The main method met five of six marks on walls' structure and gap, which were set beforehand. At GaN's (10-10) wall one domain's Ga layers lie 7.5 pm along c from the other's N layers, against a measured 8 ± 1 (7% less), and the wall expands by 4.7 pm, against 0 ± 4, which is the miss (1.7% of the planes' spacing; Labat et al., doi:10.1021/acsnano.5b03857). That plane is lower than (11-20), as is seen. The gap there is unchanged within 0.4%, where luminescence suggests a fall of 0.55% (arXiv:1607.04036). That met its mark only barely, so small changes of a gap shouldn't be trusted. In GaN with 31% Sc, the steps between facing columns are 2% larger for the metals, and 15% smaller for N, than those imaged in a film that its authors modelled at that share (arXiv:2312.08645).", "frame": "The wall lies in the xy plane, with the domain A above it and B below, and a step moves it upwards, so that B grows. From the non-polar parent, A's cations are shifted against its anions towards +x, and B's towards −x, and at a 90° wall both towards +z as well. A row is a line of atoms along x.", "meanings": "The binding energy is how far the lowest of the wall's places lies below the defect deep in the domain that it prefers. It's about zero or negative for a defect that repels the wall. The highest climb is the largest rise from any place to a later one as the wall passes, where steps beyond those calculated are taken to have the clean barrier.", "binding_energy_eV": {"r²SCAN+rVV10": 0.072, "r²SCAN": 0.067, "PBEsol": 0.08, "LDA": 0.082, "HSE06": 0.077}, "energy_deep_in_B_less_that_deep_in_A_eV": {"r²SCAN+rVV10": -0.515, "r²SCAN": -0.513, "PBEsol": -0.48, "LDA": -0.492, "HSE06": -0.517}, "clean_wall's_barrier_eV": {"r²SCAN+rVV10": 2.042, "r²SCAN": 2.048, "PBEsol": 1.873, "LDA": 1.946, "HSE06": 2.017}, "barrier_of_the_step_through_the_defect_upwards_and_downwards_eV": {"r²SCAN+rVV10": [1.621, 1.91], "r²SCAN": [1.637, 1.922], "PBEsol": [1.486, 1.756], "LDA": [1.531, 1.813], "HSE06": [1.618, 1.895]}, "highest_climb_to_pass_the_defect_upwards_and_downwards_eV": {"r²SCAN+rVV10": [2.122, 2.629], "r²SCAN": [2.13, 2.628], "PBEsol": [1.961, 2.433], "LDA": [2.028, 2.521], "HSE06": [2.107, 2.611]}, "agreement": "The methods agree on the sign of the defect's binding energy to the wall, and span 18% of the largest value. The methods agree on the sign of the barrier of the step through the defect, as the mean of its two directions, less the clean wall's, and span 9% of the largest value. The methods agree on the sign of the highest climb to pass the defect, in the harder direction, less the clean wall's barrier, and span 6% of the largest value.", "as_the_wall_passes": {"states": ["defect deep in A", "wall 3.9 Å below the pair's middle", "top of band 1", "wall 2.3 Å below the pair's middle", "top of band 2", "wall 0.8 Å below the pair's middle", "top of band 3", "wall 0.8 Å above the pair's middle", "top of band 4", "wall 2.3 Å above the pair's middle", "top of band 5", "wall 3.9 Å above the pair's middle", "defect deep in B"], "energies_eV": {"r²SCAN+rVV10": [0.0, -0.031, 2.029, 0.077, 1.993, -0.298, 1.323, -0.587, 1.535, -0.442, 1.499, -0.545, -0.515], "r²SCAN": [0.0, -0.031, 2.034, 0.077, 2.008, -0.295, 1.342, -0.58, 1.55, -0.439, 1.507, -0.543, -0.513], "PBEsol": [0.0, -0.026, 1.865, 0.071, 1.822, -0.29, 1.196, -0.56, 1.4, -0.412, 1.371, -0.506, -0.48], "LDA": [0.0, -0.027, 1.937, 0.072, 1.88, -0.293, 1.238, -0.575, 1.45, -0.424, 1.431, -0.519, -0.492], "HSE06": [0.0, -0.03, 2.004, 0.075, 1.974, -0.318, 1.301, -0.594, 1.513, -0.445, 1.473, -0.546, -0.517]}}, "in_r²SCAN+rVV10": {"clean_wall_energy_mJ_per_m2": 299, "single_domain": {"lattice_Å": {"a": 3.104, "c": 4.973}, "change_of_polarisation_as_the_wall_passes_by_Berry_phases_µC_per_cm2": 269.7}, "deep_in_A": {"Mg in place of Al": {"distances_to_the_nearest_counter_ions_Å": [2.02, 2.02, 2.02, 2.04, 3.12], "Bader_charge": 1.69}, "O in place of N": {"distances_to_the_nearest_counter_ions_Å": [1.96, 1.96, 1.96, 2.01, 3.12], "Bader_charge": -1.8}, "from_the_first_part_to_the_second_Å": [-3.12, 0.0, 0.0], "furthest_move_of_a_host_atom": "N, by 0.18 Å"}, "deep_in_B": {"Mg in place of Al": {"distances_to_the_nearest_counter_ions_Å": [1.99, 1.99, 1.99, 2.09, 2.97], "Bader_charge": 1.7}, "O in place of N": {"distances_to_the_nearest_counter_ions_Å": [1.9, 1.9, 1.9, 2.09, 2.99], "Bader_charge": -1.79}, "from_the_first_part_to_the_second_Å": [-2.09, 0.0, 0.0], "furthest_move_of_a_host_atom": "N, by 0.13 Å"}, "at_the_lowest_of_the_wall's_places": {"Mg in place of Al": {"distances_to_the_nearest_counter_ions_Å": [1.96, 1.97, 1.98, 2.19, 2.82], "Bader_charge": 1.7}, "O in place of N": {"distances_to_the_nearest_counter_ions_Å": [1.86, 1.88, 1.91, 2.19, 3.02], "Bader_charge": -1.79}, "from_the_first_part_to_the_second_Å": [-2.19, -0.01, 0.02], "furthest_move_of_a_host_atom": "N, by 0.15 Å"}}, "from_the_last_filled_level_to_the_first_empty_one_on_the_k-mesh_deep_in_A_deep_in_B_and_at_the_lowest_place_eV": {"r²SCAN+rVV10": [5.33, 5.38, 5.35], "HSE06": [6.1, 6.14, 6.12], "with_the_walls_and_no_defect": {"r²SCAN+rVV10": 5.43, "HSE06": 6.19}}, "structure_in_r²SCAN+rVV10": {"about": "The atoms within 3.9 Å of the first-named part of the defect at the lowest of the wall's places, in Å from it.", "atoms": ["Mg 0.000 0.000 0.000", "N 0.388 1.917 -0.005", "N 0.425 -0.969 -1.666", "N -0.129 -0.960 1.726", "O -2.187 -0.008 0.015", "Al -1.969 -0.938 1.669", "N 2.818 0.016 -0.016", "Al 2.271 1.810 -0.017", "Al 2.277 -0.912 -1.574", "Al -0.181 -0.008 -3.111", "Al -0.185 -2.697 -1.557", "Al -0.190 2.707 -1.541", "Al 0.478 -2.684 1.647", "Al -2.664 1.791 -0.011", "Al 0.490 -0.003 3.175", "Al 0.493 2.733 1.638", "Al -2.691 -0.916 -1.555", "Al 2.948 -0.913 1.630", "N 0.396 1.795 -3.098", "N 0.382 -3.591 -0.009", "N -0.094 1.794 3.164", "N -2.093 0.003 -3.072", "N -2.089 -2.678 -1.527", "N -2.091 2.675 -1.541"]}, "run_times": ["r²SCAN+rVV10 relaxation of the unit cell in our DFT code, with starts or steps proposed by the learned potential PET-MAD, and its Berry phases (4 atoms): 26 s on 8 vCPUs (AMD EPYC).", "r²SCAN+rVV10 relaxations and elastic bands of a clean wall in our DFT code, with starts or steps proposed by the learned potential PET-MAD (60 atoms): 322 s on 8 vCPUs (AMD EPYC).", "r²SCAN+rVV10 single points in our DFT code, with a search for lower electronic states (60 atoms): 61 s on 8 vCPUs (AMD EPYC).", "r²SCAN+rVV10 relaxations and elastic bands of the clean wall in the defect's cell, in our DFT code, with starts or steps proposed by the learned potential PET-MAD (240 atoms): 3,493 s on 16 vCPUs (AMD EPYC).", "r²SCAN+rVV10 relaxations of the defect with the wall at one place, in our DFT code, with starts or steps proposed by the learned potential PET-MAD, 8 runs (240 atoms): 125 to 318 s each on 16 vCPUs (AMD EPYC 9755, AMD EPYC 9R45, Intel Xeon 6975P-C).", "r²SCAN+rVV10 relaxations in our DFT code, where the defect's forms at the wall's places differed, from each other's: 7 s on 16 vCPUs (AMD EPYC).", "r²SCAN+rVV10 elastic bands of one step of the wall, in our DFT code, with starts or steps proposed by the learned potential PET-MAD, 5 runs (240 atoms): 1,079 to 2,613 s each on 16 vCPUs (AMD EPYC, Intel Xeon).", "r²SCAN+rVV10 single points in our DFT code, with a search for lower electronic states, 2 runs (240 atoms): 378 to 1,259 s each on 16 vCPUs (AMD EPYC).", "r²SCAN relaxation of the unit cell in our DFT code, with starts or steps proposed by the learned potential PET-MAD, and its Berry phases (4 atoms): 22 s on 8 vCPUs (AMD EPYC).", "r²SCAN single points in our DFT code, with a search for lower electronic states, 2 runs (240 atoms): 752 to 807 s each on 16 vCPUs (Intel Xeon).", "PBEsol relaxation of the unit cell in our DFT code, with starts or steps proposed by the learned potential PET-MAD, and its Berry phases (4 atoms): 20 s on 8 vCPUs (AMD EPYC).", "PBEsol single points in our DFT code, with a search for lower electronic states, 2 runs (240 atoms): 165 to 607 s each on 16 vCPUs (AMD EPYC, Intel Xeon).", "LDA relaxation of the unit cell in our DFT code, with starts or steps proposed by the learned potential PET-MAD, and its Berry phases (4 atoms): 17 s on 8 vCPUs (AMD EPYC).", "LDA single points in our DFT code, with a search for lower electronic states, 2 runs (240 atoms): 189 to 667 s each on 16 vCPUs (AMD EPYC, Intel Xeon).", "HSE06 relaxation of the unit cell in our DFT code, with starts or steps proposed by the learned potential PET-MAD (4 atoms): 19 s on 8 vCPUs (AMD EPYC).", "HSE06 single points in our DFT code, with a search for lower electronic states (240 atoms): 85 s on one H200.", "HSE06 single points in our DFT code, with a search for lower electronic states (240 atoms): 14,420 s on 16 vCPUs (Intel Xeon)."]}